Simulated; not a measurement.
{"film": "amorphous SiBCN with 8% H", "guest": "Ba", "charge": "0", "method": "Plane-wave PAW DFT in our DFT code, at Γ, in fixed periodic cells with one added atom of the guest. Many starts were proposed by a learned potential, and r²SCAN found every structure here, with a cutoff of 330 eV, coarse grids and a held total spin. Energies are single points at those structures, with a free spin and the program's search for lower electronic states, in r²SCAN, r²SCAN+rVV10 and PBEsol at 570 eV, and in HSE06 and DD-PBE0 at 510 eV. (The cutoffs are smooth, and the program's warnings quote their upper ends, 10% higher.) Another method may prefer another site, spin or path than r²SCAN's. DD-PBE0 is PBE0 with 1/ε∞ of exact exchange, here 0.27. A full shell with a wide gap was tested for a magnetic state only in r²SCAN. There is no spin–orbit coupling, and no thermal or zero-point term. A cell's highest filled and lowest empty Kohn–Sham levels are given where they lie at the guest, shifted for its images, which can put them outside the gap.", "cells": "The film is modelled by 5 periodic cells, with no surface, which were chosen from 12 for a low energy and a wide gap. Each was built from chosen groups, with no dangling bond, by Wooten, Winer and Weaire's bond switching on our own rough springs, at a chosen 2.3 g/cm³, so its chemistry is assumed, and a deposited film has more defects. The learned potential PET-MAD-S 1.6 then relaxed each, with or without a brief anneal, and kept whichever of 20 or more local disturbances lowered it, and r²SCAN+rVV10 relaxed it to zero stress. This record uses 3 of them. Once relaxed, the first has a threefold Si, a twofold B and two threefold C, and the second a twofold N.", "check_against_measurements": "This film and charge haven't been checked. In the method's main check, which it missed, singly charged ions' barriers in SiO₂ and As₂Se₃ were about a quarter too low. Six looser comparisons were from 56% too low to 31% too high, and four disputed or doubtful measurements were missed by factors of 2 to 9.", "known_errors": "Cells' barriers scatter by a median 21% of their mean. A missed chain leaves a barrier too high, and a missed site too low. Searched twice as hard from another seed, 11 barriers under 2.8 eV moved by a mean of 7% (37% at worst). Higher ones are usually too high: 11 moved by a mean of 12% (39% at worst), mostly downwards. The RPA, at r²SCAN's structures, differed from 113 full shells' barriers by a mean of 4%, and VASP's r²SCAN from 14 barriers by 1%. In cells four times as large, 9 barriers at charge +1 moved by a mean of 1.4%, and 3 other saddles weren't found again. Real films have rarer and deeper traps, and other defects, than a few small cells do.", "film_alone": {"atoms_in_a_cell": {"Si": 28, "B": 24, "N": 54, "C": 8, "H": 10}, "density_g_per_cm3": 2.4, "r²SCAN_permittivity_at_Γ_as_a_median_of_three_cells": {"static": 6.78, "optical": 3.76}, "gap_at_Γ_eV": {"r²SCAN": 2.57, "r²SCAN+rVV10": 2.55, "PBEsol": 2.1, "HSE06": 3.32, "DD-PBE0": 4.23}, "flaws_summed_over_these_cells": {"Si with 3 bonds": 1, "Si with 5 bonds": 1, "B with 2 bonds": 1, "N with 4 bonds": 4, "C with 3 bonds": 2, "N with 2 bonds": 1, "B with 4 bonds": 2}}, "definitions": "A cell's barrier is the highest top on the lowest chain of hops found that takes the guest from its lowest site to a site at least 10 Å away, and counts from the lowest site. The search, in r²SCAN, pulled the guest from the low sites in many directions, ran elastic bands between some of them, converged the saddles that mattered, and relaxed to both sides of each. The other methods were run only at the first site and r²SCAN's one or two highest tops, so they can miss their own highest. It's that atom's own barrier, with no field and no other defect. The charge is the whole cell's, and the barrier has no correction for its images. The film's strain energy is that of its atoms as they stand, with the guest taken away, over the untouched film. Its lasting change compares the last site with the first, each emptied and relaxed. Two of the film's atoms count as bonded up to 0.33 Å over their covalent radii's sum, unless both are Si, Ge, B or P and they share two or more N, O or C neighbours. A bond is listed as broken or made only if their distance also changes by over 0.5 Å, and a metal's contacts with metals, Si or Ge aren't listed.", "this_charge's_mean_energy_over_the_stablest_at_mid-gap_eV": {"r²SCAN": 0.0, "HSE06": 0.0}, "mean_barrier_eV": {"r²SCAN": 1.76, "r²SCAN+rVV10": 1.76, "PBEsol": 1.71, "HSE06": 1.79, "DD-PBE0": 1.8}, "methods_spread_percent_of_r²SCAN's": 5, "methods_agree_on_the_cells'_order": true, "rates": {"about": "log₁₀ of the rate a second of such a move, from each method's mean barrier, with an assumed prefactor of 10¹³ a second, no field, and the film and the charge unchanged. An error of 0.2 eV is 1.5 powers of ten at 400 °C.", "100 °C": {"r²SCAN": -10.8, "r²SCAN+rVV10": -10.8, "PBEsol": -10.1, "HSE06": -11.2, "DD-PBE0": -11.3, "r²SCAN's_slowest_and_fastest_cells": [-20.0, -0.6]}, "400 °C": {"r²SCAN": -0.2, "r²SCAN+rVV10": -0.2, "PBEsol": 0.2, "HSE06": -0.4, "DD-PBE0": -0.5, "r²SCAN's_slowest_and_fastest_cells": [-5.3, 5.5]}}, "by_cell": {"cell 1": {"search": "177 pulls and 10 bands met 36 sites and 6 converged saddles, in 5,506 force calls, of which the last 3,653 gained little or nothing.", "barrier_eV": {"r²SCAN": 1.01, "r²SCAN+rVV10": 1.02, "PBEsol": 0.92, "HSE06": 0.97, "DD-PBE0": 0.97}, "r²SCAN": {"lowest_site": {"film's_bonds_changed": {"broken": {"Si–N": 2}, "made": {"Si–Si": 1, "B–N": 2}}, "neighbours_Å": "N 2.87, N 3.06, B 3.09, N 3.11, N 3.20, B 3.27, N 3.33", "guest's_Bader_charge_e": 1.64, "cell's_moment_μB": 0, "film's_strain_energy_eV": 2.84, "atoms_within_3.6_Å_of_the_guest_xyz": "N 1.54 -1.88 -1.52; N 1.52 2.54 0.77; B 1.51 1.28 -2.38; N 2.57 1.01 -1.42; N 0.37 -0.79 3.08; B -2.19 -1.01 -2.20; N -2.79 0.28 -1.79; B 1.42 -1.70 2.60; H -0.55 -1.22 3.18; B 2.60 -2.22 -0.49; B 1.98 -1.05 -2.71; N 0.89 2.59 -2.32"}, "highest_top": {"distance_from_the_lowest_site_Å": 8.0, "film's_bonds_changed_since_then": "none", "neighbours_Å": "N 2.98, N 3.08, B 3.13, N 3.16, B 3.25, N 3.30, N 3.33", "guest's_Bader_charge_e": 1.66, "cell's_moment_μB": 0, "film's_strain_energy_eV": 3.2, "atoms_within_3.6_Å_of_the_guest_xyz": "N 2.41 -1.75 0.00; N 1.14 1.59 -2.37; B 0.20 -2.13 2.28; H 0.16 1.83 -2.55; N 0.11 -2.96 1.10; B -3.25 -0.12 0.11; N -2.90 -1.23 0.98; N 2.98 0.49 1.39; N -3.04 1.22 0.66; N 1.58 -1.68 2.63; Si 2.91 -1.21 1.60; H 2.64 0.92 2.26"}, "hops": [{"top_eV": 0.24, "neighbours_at_the_top_Å": "N 2.64, H 2.85, C 2.93, N 2.97, N 3.17, N 3.26", "next_site_eV": 0.12, "neighbours_there_Å": "H 2.61, N 2.73, C 2.90, N 2.93, N 3.16, N 3.20, Si 3.26, N 3.27", "guest_moves_Å": 3.5, "film's_largest_move_Å": 0.6, "lesser_sites_passed": 1}, {"top_eV": 1.01, "neighbours_at_the_top_Å": "N 2.98, N 3.08, B 3.13, N 3.16, B 3.25, N 3.30, N 3.33", "next_site_eV": 0.31, "neighbours_there_Å": "N 2.76, H 2.79, N 2.90, N 2.98", "guest_moves_Å": 6.8, "film's_largest_move_Å": 1.4, "lesser_sites_passed": 1}], "film's_bonds_changed_at_the_end": "none", "lasting_change_in_the_film_eV": 0.0}}, "cell 2": {"search": "6 paths that a learned potential proposed, 545 pulls (74 of them drawing together atoms of the film that had lost a bond) and 12 bands met 120 sites and 49 converged saddles, in 17,885 force calls, of which the last 3,667 gained little or nothing.", "barrier_eV": {"r²SCAN": 1.84, "r²SCAN+rVV10": 1.83, "PBEsol": 1.91, "HSE06": 1.96, "DD-PBE0": 1.97}, "r²SCAN": {"lowest_site": {"film's_bonds_changed": {"broken": {"Si–N": 4, "Si–C": 1, "B–N": 1, "N–H": 1}, "made": {"Si–N": 4, "B–H": 1, "B–N": 1}}, "neighbours_Å": "N 2.58, N 2.72, N 2.74, N 2.95, N 3.23, N 3.26", "guest's_Bader_charge_e": 1.58, "cell's_moment_μB": 0, "film's_strain_energy_eV": 1.43, "atoms_within_3.6_Å_of_the_guest_xyz": "N -0.79 -0.94 2.27; N 1.15 -2.16 -1.19; N -1.72 1.16 -1.78; H 0.48 -1.92 -1.94; N 2.24 1.30 1.42; B 1.63 0.50 2.57; B -0.66 1.34 -2.77; H -2.04 2.03 -1.36; N 2.98 0.20 -1.22; N -2.38 -2.21 0.34; Si -2.35 -1.45 1.98; N 0.38 0.96 3.27; B -0.60 -0.17 3.43; C -0.06 0.18 -3.53; Si 2.69 -1.49 -1.77"}, "highest_top": {"distance_from_the_lowest_site_Å": 4.0, "film's_bonds_changed_since_then": {"broken": {"B–H": 1, "N–H": 1}, "made": {"B–H": 1, "N–H": 1}}, "neighbours_Å": "N 2.75, N 2.89, N 2.90, N 2.99", "guest's_Bader_charge_e": 1.65, "cell's_moment_μB": 0, "film's_strain_energy_eV": 2.77, "atoms_within_3.6_Å_of_the_guest_xyz": "N -2.27 0.36 1.50; H -1.68 0.14 2.31; N 1.31 1.44 -2.14; N 0.33 -2.41 -1.58; N -1.41 2.59 0.46; B 0.66 2.59 -1.49; B 0.89 0.35 -3.02; B -2.12 1.91 1.57; H 0.57 -3.18 -0.95; N 1.31 3.19 -0.31; N 1.67 -0.88 -2.96"}, "hops": [{"top_eV": 1.8, "neighbours_at_the_top_Å": "N 2.70, N 2.74, N 2.77, N 2.98, B 3.09, N 3.20, N 3.25", "next_site_eV": 0.37, "neighbours_there_Å": "N 2.69, N 2.70, N 2.74, N 2.99, N 3.21, N 3.22", "guest_moves_Å": 0.1, "film's_largest_move_Å": 1.7}, {"top_eV": 1.38, "neighbours_at_the_top_Å": "N 2.66, N 2.69, N 3.18", "next_site_eV": 0.61, "neighbours_there_Å": "N 2.92, N 2.93, N 2.94, N 3.03, N 3.12, N 3.38", "guest_moves_Å": 4.2, "film's_largest_move_Å": 1.9, "lesser_sites_passed": 2}, {"top_eV": 1.84, "neighbours_at_the_top_Å": "N 2.75, N 2.89, N 2.90, N 2.99", "next_site_eV": 1.42, "neighbours_there_Å": "N 2.60, N 2.62, N 2.90, N 2.94, B 3.06, N 3.07, N 3.15, B 3.15", "guest_moves_Å": 2.5, "film's_largest_move_Å": 2.2, "lesser_sites_passed": 1}, {"top_eV": 1.73, "neighbours_at_the_top_Å": "N 2.52, N 2.72, N 2.77, N 2.84, N 2.85", "next_site_eV": 0.37, "neighbours_there_Å": "N 2.87, N 2.91, N 2.96, N 2.98, N 3.01, N 3.22, N 3.27, N 3.35", "guest_moves_Å": 4.0, "film's_largest_move_Å": 1.8, "lesser_sites_passed": 1}, {"top_eV": 0.96, "neighbours_at_the_top_Å": "N 2.75, N 2.80, N 2.83, N 3.01", "next_site_eV": 0.78, "neighbours_there_Å": "N 2.74, N 2.88, N 3.02, N 3.05", "guest_moves_Å": 4.8, "film's_largest_move_Å": 1.1, "lesser_sites_passed": 1}], "film's_bonds_changed_at_the_end": {"broken": {"B–H": 1, "N–H": 1}, "made": {"B–H": 1, "N–H": 1}}, "lasting_change_in_the_film_eV": 0.01}}, "cell 3": {"search": "331 pulls and 25 bands met 34 sites and 18 converged saddles, in 9,915 force calls, until nothing was left to try. It had gone on from a lower site that was found after it first ended.", "barrier_eV": {"r²SCAN": 2.44, "r²SCAN+rVV10": 2.43, "PBEsol": 2.29, "HSE06": 2.44, "DD-PBE0": 2.45}, "r²SCAN": {"lowest_site": {"film's_bonds_changed": {"broken": {"B–N": 1, "N–H": 1}, "made": {"B–H": 1}}, "neighbours_Å": "H 2.55, N 2.56, N 2.67, N 3.05, N 3.08", "guest's_Bader_charge_e": 1.6, "cell's_moment_μB": 0, "film's_strain_energy_eV": 3.98, "atoms_within_3.6_Å_of_the_guest_xyz": "H 0.88 -2.38 -0.22; N 1.66 1.55 1.19; N -2.44 -1.00 -0.40; B -1.81 -2.25 -0.35; N 2.61 -1.10 1.13; N -1.34 0.28 2.76; N -1.13 -2.80 0.82; Si 3.05 0.69 0.96; B 0.36 -3.23 0.50; H -0.89 -0.57 3.12; B -2.67 -0.09 2.28; N -2.32 2.44 -1.13"}, "highest_top": {"distance_from_the_lowest_site_Å": 8.7, "film's_bonds_changed_since_then": {"made": {"B–N": 1}}, "neighbours_Å": "H 2.63, H 2.63, N 2.68, H 2.75, N 3.33", "guest's_Bader_charge_e": 1.66, "cell's_moment_μB": 0, "film's_strain_energy_eV": 4.58, "atoms_within_3.6_Å_of_the_guest_xyz": "H 2.09 -1.59 0.12; H 0.53 -0.31 2.55; N -2.21 -0.68 1.36; H 2.13 -0.92 1.49; N 1.83 -1.93 -0.79; H -2.81 -0.14 0.74; N 2.81 -0.23 1.19; N 2.97 0.20 -1.49; B 3.36 0.28 -0.08; B 2.64 -1.20 -1.78; B -2.08 -0.15 2.75; B 0.10 -1.25 3.26; N 0.09 -2.57 2.40"}, "hops": [{"top_eV": 1.45, "top_is": "the highest point of a pull or a band, as no saddle converged", "neighbours_at_the_top_Å": "N 2.52, H 2.58, N 2.61, N 2.65, N 2.68, N 2.81, B 2.81, C 2.96", "next_site_eV": 1.26, "neighbours_there_Å": "N 2.52, B 2.63, N 2.76, C 2.78, N 2.87, N 2.92, N 2.97", "guest_moves_Å": 2.7, "film's_largest_move_Å": 2.3, "lesser_sites_passed": 2}, {"top_eV": 2.25, "neighbours_at_the_top_Å": "H 2.40, N 2.66, B 2.78, N 2.79, N 3.30", "next_site_eV": 1.97, "neighbours_there_Å": "H 2.63, N 2.71, N 2.87, B 2.96", "guest_moves_Å": 2.7, "film's_largest_move_Å": 1.9, "lesser_sites_passed": 1}, {"top_eV": 2.33, "neighbours_at_the_top_Å": "N 2.90, H 2.92, N 3.12", "next_site_eV": 2.07, "neighbours_there_Å": "H 2.72, N 2.80, N 2.96, N 3.16, N 3.24", "guest_moves_Å": 2.8, "film's_largest_move_Å": 1.2}, {"top_eV": 2.44, "neighbours_at_the_top_Å": "H 2.63, H 2.63, N 2.68, H 2.75, N 3.33", "next_site_eV": 0.06, "neighbours_there_Å": "N 2.51, H 2.55, N 2.72, N 3.01, N 3.03", "guest_moves_Å": 4.5, "film's_largest_move_Å": 0.8}], "film's_bonds_changed_at_the_end": {"made": {"B–N": 1}}, "lasting_change_in_the_film_eV": -0.31}}}, "doubts": ["Some of these results are doubtful; see the notes after them."], "notes_on_the_results": {"doubts": ["At the lowest site in cell 1, the guest binds to or undoes a flaw of the cell's own (B with 2 bonds, N with 4 bonds), which may hold some of the charge, and may be rarer in a real film.", "At the lowest site in cell 3, the guest binds to or undoes a flaw of the cell's own (B with 4 bonds), which may hold some of the charge, and may be rarer in a real film."]}, "run_times": ["further relaxations at one charge, in r²SCAN at the searches' cutoff, in our DFT code, 3 runs (125 atoms): 57 to 87 s each on one H100.", "a stretch of the search for hops, in r²SCAN at the searches' cutoff, in our DFT code, 5 runs (125 atoms): 397 to 991 s each on one H100.", "bands that could complete a lower chain, in r²SCAN at the searches' cutoff, in our DFT code (125 atoms): 31 s on one H100.", "single points in r²SCAN, with the search for lower states, in our DFT code, 12 runs (124 to 125 atoms): 93 to 696 s each on 8 vCPUs (AMD EPYC 9755).", "single points in r²SCAN, then r²SCAN+rVV10, then PBEsol, with the search for lower states, in our DFT code, 8 runs (125 atoms): 69 to 267 s each on 8 vCPUs (AMD EPYC 9755).", "single points in HSE06, then DD-PBE0, with the search for lower states, in our DFT code, 8 runs (125 atoms): 14 to 28 s each on one H100.", "relaxations of the film with the guest taken out, in r²SCAN at the searches' cutoff, in our DFT code, 4 runs (124 atoms): 146 to 1,330 s each on 4 vCPUs (AMD EPYC 9755).", "searches for saddles and their ends with a learned potential, and not DFT, 2 runs (125 atoms): 242 to 269 s each on one shared H100.", "saddles from proposed paths, in r²SCAN at the searches' cutoff, in our DFT code (125 atoms): 263 s on one H100."]}